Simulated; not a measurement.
{"fragment": "Rh(CO)", "formula": "RhCO", "face": "Rh(100)", "about": "Part of a network of reactions for the thermal atomic layer deposition of Rh on itself. The slab was cut from the crystal at rev-vdW-DF2's lattice (a = 3.811 Å), and is 7.6 Å thick, with its lowest 60% of atoms held. In rev-vdW-DF2 its surface energy is 14% above that of the lowest face that was tried, (111). In rev-vdW-DF2's tests of this slab with Cl, CO and an adatom, a finer k-mesh than the energies' moved an energy of adsorption by up to 0.01 eV (0.6%), a wider cell (where the site was the same) by 0.007 eV (0.4%), and more held layers by 0.02 eV (1.1%), where the percentages are of those energies' mean size.", "method": "Plane-wave PAW DFT. rev-vdW-DF2 made the structures and vibrations, from starts that learned potentials proposed, and r²SCAN+rVV10, optB88-vdW and RPBE are single points on those structures. optB88-vdW is close kin to rev-vdW-DF2, so their agreement shows little, and RPBE has no dispersion, so it binds large fragments too weakly. A star marks what is adsorbed. Each fragment is alone in its cell on a clean face, where a film that grows is crowded and rough. Energies are electronic, with no zero-point energy unless they say so. The slab is Rh80, with its lowest 48 atoms held, in a cell of 1.16 nm² by 25 Å, with a dipole correction. Its k-mesh is 2×2 shifted for structures and 3×3 for energies, which are extrapolated from a Gaussian smearing of 0.2 eV. Each energy had a search for lower electronic states. rev-vdW-DF2's also tested for a magnet, and the other methods have spin only where it found one. Free molecules and solids were relaxed in rev-vdW-DF2 too, in cells and meshes of their own, and each method has one cutoff for them and the slab. Atoms count as bonded within 1.22 times the sum of their covalent radii plus 0.1 Å, and hollows of different stacking aren't told apart. Wavenumbers are with the slab held still, so by the reduced mass the stretch of a bond to one of its atoms is too low, by up to about half where that atom is much the lighter.", "search": "The learned potential PET-MAD relaxed 112 starts, which were made by docking it at random sites. It then tried 64 changes to the lowest. Another learned potential relaxed 144 more starts. DFT relaxed 5 of the proposed structures.", "known_errors": ["Against 9 binding energies of H, O and small molecules on Ru, Rh and Ir, derived from measurements, the mean absolute error was 0.33 eV (29% of the mean size) in rev-vdW-DF2, 0.49 (43%) in r²SCAN+rVV10, 0.33 (29%) in optB88-vdW and 0.29 (25%) in RPBE. In rev-vdW-DF2, all of them were too strong. RPBE's error is mostly that of NH₃ and two alkanes, which it binds too weakly or not at all. In rev-vdW-DF2, 7 differences between them of over 0.2 eV (0.61 on average) were 25% off, and 100% had the right sign. So rev-vdW-DF2 missed our pass mark (0.2 eV and 25%, with differences under 50% off and 85% right in sign). Trends between faces are barely tested. No measured case had a halogen, a precursor or a large ligand, or was on Mo or a compound.", "In all 26 whole reactions that were checked against tabulated enthalpies (of metal halides, carbonyls and RuO₄), all four methods put the way from the gaseous precursor to the film too far uphill, by a mean 1.6 to 1.9 eV a molecule (47% to 57% of the mean size). Their spread doesn't show this error, and how it's shared among the steps is unknown.", "A random 75 early fragments were searched again, about three times as hard and from another seed. In rev-vdW-DF2 that found a state over 0.1 eV lower (3% of a mean formation energy) in 6 of them, by at most 0.8 eV. The larger ones among them had had about 50 to 65 starts on PET-MAD, where later ones have 112."], "first_starts_that_became_something_else_on_PET-MAD": {"Rh* + CO*": 1}, "formation_energy_eV": {"reaction": "Rh(solid) + CH4(g) + H2O(g) → Rh(CO)* + 3 H2(g)", "rev-vdW-DF2": 1.58, "r²SCAN+rVV10": 1.67, "optB88-vdW": 1.49, "RPBE": 1.91, "range": "0.42 eV, 25% of their mean size (0.18 eV without RPBE)", "signs": "agree"}, "in_rev-vdW-DF2": {"bonded": "Rh to 4 Rh; C to 2 Rh", "bonds_to_the_slab_Å": {"Rh1–Rh(s)": [2.54, 2.54, 2.69, 2.69], "C2–Rh(s)": [2.09, 2.09]}, "own_bonds_Å": {"Rh1–C2": 2.0, "C2–O3": 1.2}, "bader_charge_e": -0.26, "bader_charges_e": {"Rh1": 0.12, "C2": 0.68, "O3": -1.06}, "work_function_eV": {"clean": 5.37, "with_it": 5.36}, "d_band_centre_of_the_bonded_atoms_when_clean_eV": -1.69, "largest_move_of_a_slab_atom_Å": 0.12, "wavenumbers_cm-1": "93 112 141 153 170 283 329 428 1649", "poses_and_their_eV_above_it_on_the_structures_mesh": [["Rh to 4 Rh; C to 2 Rh", 0.0], ["Rh to 4 Rh; C to 1 Rh", 0.07], ["Rh to 4 Rh", 0.16]], "structure_Å": "Rh1 0.00 0.00 1.79; C2 0.00 2.00 1.62; O3 0.00 2.76 2.56; Rh(s) 1.38 -1.18 0.02; Rh(s) 1.37 1.58 0.10; Rh(s) -1.38 -1.18 0.02; Rh(s) -1.37 1.58 0.10"}, "run_times": ["a search for a fragment's poses with the learned potential PET-MAD (83 atoms): 470 s on 16 vCPUs (AMD EPYC).", "relaxations with a learned potential, and not DFT (83 atoms): 22 s on one shared H100.", "rev-vdW-DF2 relaxation of a slab, 6 runs (80 to 83 atoms): 67 to 490 s each on 16 vCPUs (AMD EPYC, Intel Xeon).", "rev-vdW-DF2 single point on a slab, with a search for lower electronic states, 4 runs (80 to 83 atoms): 36 to 813 s each on 16 vCPUs (AMD EPYC, Intel Xeon).", "r²SCAN+rVV10 single point on a slab, with a search for lower electronic states, 2 runs (80 to 83 atoms): 157 to 393 s each on 16 vCPUs (AMD EPYC, Intel Xeon).", "optB88-vdW single point on a slab, with a search for lower electronic states, 2 runs (80 to 83 atoms): 88 to 129 s each on 16 vCPUs (Intel Xeon).", "RPBE single point on a slab, with a search for lower electronic states, 2 runs (80 to 83 atoms): 45 to 153 s each on 16 vCPUs (AMD EPYC, Intel Xeon).", "rev-vdW-DF2 force constants of an adsorbate by finite differences in the DFT code (83 atoms): 676 s on 16 vCPUs (Intel Xeon)."]}